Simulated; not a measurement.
{"material": "Fm-3m TbAs(100) on P6/mmm LaGa₂(10-11)", "family": "joints between two conductors", "design": {"substrate": "LaGa2", "film": "TbAs", "fit": 1}, "method": "One abrupt interface between two stoichiometric slabs in vacuum, at 0 K, with the film strained to the substrate. Indices are on the axes of each space group's standard setting. Each crystal was relaxed beforehand in r²SCAN+rVV10 in VASP. The learned potential PET-MAD ranked its faces and endings, and with D3 chose the arrangement, and but for magnetic metals and some other magnets set the film's thinning and inner displacements and each slab's far face, which DFT holds as they are. r²SCAN+rVV10 in our DFT code (PAW, 480 eV, dipole correction) relaxed up to 6 Å on each side of the interface, and the same atoms of each slab alone, for up to three pairs of endings. The values are those of the pair with the highest work of separation less the cost of its two cuts, which is the potential's less what the bare slabs gain in DFT.", "check_against_measurements": {"summary": "The works were compared with published values for 30 pairs. The 6 pairs of solid elements, whose values rest on estimated surface energies, were 0.27 J/m² off (root mean square), but the 24 of a metal on a carbide, nitride or boride, mostly measured as liquid drops and then raised by 28% (the median by which the solid metals' calculated surface energies exceed their liquids' measured surface tensions), were 1.3 J/m² too high on average, and their differences hardly beat predicting none (1.15 against 1.26 J/m²). The work functions of 41 faces, nearly all of elements, were 0.31 eV off, and 0.11 eV too low on average. Works between other compounds, and the distance, are unchecked. About a fifth of the library was added after this comparison: most of its magnets, ordered alloys and semimetals, every crystal of over 24 atoms, and those with Pr, Nd or a noble gas.", "properties": {"work of separation": {"bar": "missed, with an error in a change of 1.18 J/m², against a bar of 0.45 and 1.44 for predicting no change", "least_change_taken_as_resolved": "1.45 J/m²"}, "contact potential": {"bar": "missed, with an error in a change of 0.41 eV, against a bar of 0.30 and 0.82 for predicting no change", "least_change_taken_as_resolved": "0.45 eV"}}}, "known_limit": "Where our DFT code holds a lanthanide's 4f shell in the core, it uses pslibrary's PAW files with an added f projector. That projector was set by agreement with VASP, so a repeat in VASP isn't wholly independent.", "warnings": ["The 4f electrons of Tb are held in the core, as for a trivalent atom, by pslibrary's PAW files with an added f projector that was set by agreement with VASP.", "Nothing tests how far the two crystals would react in time, or whether this interface could be grown. Other faces, endings or oxygen contents can give very different values."], "caution": "Some of these results are doubtful; see the notes after them.", "substrate": {"formula": "LaGa2", "space_group": "P6/mmm", "lattice_lengths_A": [4.283, 4.283, 4.457], "face": "(10-11)", "cells_in_the_ending": 1, "outer_planes_before_relaxing": "Ga, La at 0.5 Å, Ga at 1.0 Å, Ga at 2.9 Å", "on_the_relaxed_bare_face": "each element's outermost atom lies at a depth of 0.0 Å for Ga and 0.3 Å for La", "bare_work_function_eV": 3.7}, "film": {"formula": "TbAs", "space_group": "Fm-3m", "lattice_lengths_A": [5.824, 5.824, 5.824], "face": "(100)", "cells_in_the_ending": 1, "outer_planes_before_relaxing": "TbAs, TbAs at 2.9 Å", "on_the_relaxed_bare_face": "each element's outermost atom lies at a depth of 0.0 Å for As and 0.2 Å for Tb", "note": "The lattice lengths are the unstrained crystal's, and the bare levels the strained film's.", "bare_work_function_eV": 3.97}, "fit": "9 cells of TbAs(100) on 6 of LaGa₂(10-11), with [011] along [2-1-1-3], in 149.0 Å² and 162 atoms; the film is strained by +0.7% and −3.0% in the plane and +0.5% along its normal", "values": {"work_of_separation_J_per_m2": 1.36, "shortest_distance_across_A": 2.57, "contact_potential_eV": 0.27}, "standard_errors": {}, "definitions": {"work_of_separation_J_per_m2": "The energy to part the interface into two relaxed slabs, with the film still strained.", "shortest_distance_across_A": "The shortest distance between an atom of the substrate and one of the film.", "contact_potential_eV": "The film's work function less the substrate's, on the bare faces that join."}, "search": ["the learned potential PET-MAD, with D3's dispersion, relaxed 32 placings, and has a work of separation of 1.35 J/m² for this one", "LaGa₂ ends, before relaxing and in one cell of its face, in Ga, La at 0.5 Å, Ga at 1.0 Å, Ga at 2.9 Å", "TbAs ends, before relaxing and in one cell of its face, in TbAs, TbAs at 2.9 Å", "the potential has no spin, and was given Y in place of Tb"], "other_endings": [], "bonding": "shortest distance across 2.57 Å (As–Ga, the film's atom first); contacts within 1.17 times their covalent radii and 0.7 Å of both atoms' shortest: As–Ga 2.7 per nm² at 2.57–2.71 Å, As–La 4.0 per nm² at 3.00–3.34 Å, Tb–Ga 6.7 per nm² at 3.02–3.69 Å, Tb–La 3.4 per nm² at 3.55–3.89 Å", "structure": {"cell_A": [[-4.283, -11.597, 0.0], [12.849, 0.0, 0.0], [0.0, 0.0, 38.4]], "symbols": "Ga La Ga Ga La Ga Ga La Ga Ga La Ga Ga La Ga Ga La Ga Ga La Ga Ga La Ga Ga La Ga Ga La Ga Ga La Ga Ga La Ga Ga La Ga Ga La Ga Ga La Ga Ga La Ga Ga La Ga Ga La Ga Ga La Ga Ga La Ga Ga La Ga Ga La Ga Ga La Ga Ga La Ga Ga La Ga Ga La Ga Ga La Ga Ga La Ga Ga La Ga Ga La Ga Tb As Tb As Tb As Tb As Tb As Tb As Tb As Tb As Tb As Tb As Tb As Tb As Tb As Tb As Tb As Tb As Tb As Tb As Tb As Tb As Tb As Tb As Tb As Tb As Tb As Tb As Tb As Tb As Tb As Tb As Tb As Tb As Tb As Tb As Tb As Tb As", "substrate_atoms": 90, "positions_from_the_learned_potential_A": [[-0.01, -1.69, 7.59], [10.7, -3.9, 7.83], [10.7, -0.6, 8.24], [-0.01, -4.64, 10.09], [0.0, -1.33, 10.74], [10.7, -3.83, 11.08], [10.71, -2.24, 13.0], [-0.0, -4.75, 13.47], [0.0, -1.45, 13.95], [10.71, -5.69, 15.86], [10.7, -2.33, 16.36], [-0.0, -4.7, 16.64], [-0.05, -3.24, 18.71], [10.66, -5.66, 19.02], [10.63, -2.24, 19.61], [4.28, -1.69, 7.59], [2.14, -3.9, 7.83], [2.14, -0.6, 8.24], [4.28, -4.64, 10.09], [4.29, -1.33, 10.74], [2.14, -3.83, 11.08], [2.14, -2.24, 13.0], [4.28, -4.75, 13.47], [4.28, -1.45, 13.95], [2.15, -5.73, 15.92], [2.18, -2.35, 16.22], [4.29, -4.72, 16.71], [4.24, -3.3, 18.81], [2.08, -5.6, 19.11], [2.07, -2.14, 19.28], [-2.15, -7.49, 7.59], [8.56, -9.7, 7.83], [8.56, -6.4, 8.24], [-2.15, -10.43, 10.09], [-2.14, -7.13, 10.74], [8.56, -9.63, 11.08], [8.57, -8.04, 13.0], [-2.14, -10.54, 13.47], [-2.14, -7.25, 13.95], [8.56, -11.47, 15.86], [8.61, -8.12, 16.29], [-2.14, -10.54, 16.71], [-2.12, -9.18, 18.84], [8.5, -11.42, 19.09], [8.64, -7.96, 19.39], [8.56, -1.69, 7.59], [6.42, -3.9, 7.83], [6.42, -0.6, 8.24], [8.56, -4.64, 10.09], [8.57, -1.33, 10.74], [6.42, -3.83, 11.08], [6.42, -2.24, 13.0], [8.57, -4.75, 13.47], [8.57, -1.45, 13.95], [6.42, -5.7, 15.87], [6.45, -2.33, 16.34], [8.56, -4.71, 16.66], [8.53, -3.47, 18.85], [6.31, -5.73, 19.1], [6.46, -2.26, 19.46], [2.14, -7.49, 7.59], [-0.0, -9.7, 7.83], [-0.01, -6.4, 8.24], [2.14, -10.43, 10.09], [2.15, -7.13, 10.74], [-0.01, -9.63, 11.08], [-0.0, -8.04, 13.0], [2.14, -10.54, 13.47], [2.14, -7.25, 13.95], [-0.0, -11.48, 15.84], [0.02, -8.13, 16.38], [2.13, -10.5, 16.64], [2.07, -9.25, 18.83], [-0.11, -11.56, 19.06], [0.0, -8.02, 19.59], [6.42, -7.49, 7.59], [4.28, -9.7, 7.83], [4.28, -6.4, 8.24], [6.42, -10.43, 10.09], [6.43, -7.13, 10.74], [4.28, -9.63, 11.08], [4.28, -8.04, 13.0], [6.42, -10.54, 13.47], [6.42, -7.25, 13.95], [4.28, -11.5, 15.89], [4.28, -8.16, 16.33], [6.42, -10.51, 16.71], [6.4, -8.99, 18.75], [4.2, -11.49, 19.1], [4.19, -8.12, 19.59], [11.14, -3.16, 30.66], [8.53, -4.45, 30.81], [8.53, -4.45, 27.86], [11.14, -3.16, 27.83], [11.13, -3.15, 24.95], [-0.54, -5.73, 24.97], [8.5, -4.35, 22.03], [11.15, -3.21, 21.99], [2.1, -4.45, 30.66], [-0.52, -5.73, 30.81], [-0.51, -5.74, 27.86], [2.1, -4.45, 27.83], [2.12, -4.44, 24.95], [3.3, -7.03, 25.01], [-0.48, -5.76, 22.18], [2.1, -4.52, 22.04], [5.91, -5.73, 30.66], [3.29, -7.02, 30.81], [3.29, -7.02, 27.86], [5.91, -5.73, 27.83], [5.93, -5.72, 24.95], [7.1, -8.31, 24.93], [3.36, -7.03, 22.24], [5.94, -5.71, 22.09], [8.29, -10.89, 30.66], [9.95, -0.58, 30.81], [9.96, -0.58, 27.86], [8.29, -10.89, 27.83], [8.3, -10.88, 24.95], [0.92, -1.88, 24.95], [10.04, -0.6, 22.2], [8.32, -10.93, 22.07], [3.53, -0.58, 30.66], [0.91, -1.87, 30.81], [0.91, -1.87, 27.86], [3.53, -0.58, 27.83], [3.53, -0.57, 24.93], [4.72, -3.15, 24.91], [0.94, -1.93, 22.11], [3.55, -0.53, 22.04], [7.33, -1.87, 30.66], [4.72, -3.16, 30.81], [4.72, -3.16, 27.86], [7.34, -1.87, 27.83], [7.31, -1.87, 24.94], [8.52, -4.43, 24.92], [4.66, -3.17, 21.97], [7.34, -1.77, 21.89], [9.71, -7.02, 30.66], [7.1, -8.31, 30.81], [7.1, -8.31, 27.86], [9.72, -7.02, 27.83], [9.69, -7.02, 24.92], [-1.96, -9.58, 24.92], [7.04, -8.38, 22.05], [9.66, -6.97, 21.81], [0.67, -8.31, 30.66], [-1.94, -9.6, 30.81], [-1.94, -9.6, 27.86], [0.67, -8.31, 27.83], [0.64, -8.31, 24.97], [1.87, -10.87, 24.96], [-1.97, -9.55, 21.99], [0.69, -8.28, 22.06], [4.48, -9.6, 30.66], [1.86, -10.89, 30.81], [1.86, -10.89, 27.86], [4.48, -9.6, 27.83], [4.49, -9.6, 24.94], [9.94, -0.58, 24.98], [1.84, -10.84, 22.13], [4.47, -9.65, 21.9]], "relaxed_positions_A": [[-0.01, -1.69, 7.59], [10.7, -3.9, 7.83], [10.7, -0.6, 8.24], [-0.01, -4.64, 10.09], [0.0, -1.33, 10.74], [10.7, -3.83, 11.08], [10.71, -2.24, 13.0], [0.0, -4.75, 13.47], [0.0, -1.45, 13.95], [10.71, -5.67, 15.83], [10.69, -2.39, 16.38], [-0.01, -4.88, 16.77], [-0.04, -3.19, 18.58], [10.65, -5.71, 19.11], [10.67, -2.27, 19.66], [4.28, -1.69, 7.59], [2.14, -3.9, 7.83], [2.14, -0.6, 8.24], [4.28, -4.64, 10.09], [4.29, -1.33, 10.74], [2.14, -3.83, 11.08], [2.14, -2.24, 13.0], [4.28, -4.75, 13.47], [4.28, -1.45, 13.95], [2.14, -5.68, 15.86], [2.16, -2.39, 16.27], [4.29, -4.89, 16.82], [4.26, -3.3, 18.76], [2.12, -5.7, 19.18], [2.07, -2.27, 19.38], [-2.15, -7.49, 7.59], [8.56, -9.7, 7.83], [8.56, -6.4, 8.24], [-2.15, -10.43, 10.09], [-2.14, -7.13, 10.74], [8.56, -9.63, 11.08], [8.57, -8.04, 13.0], [-2.14, -10.54, 13.47], [-2.14, -7.25, 13.95], [8.56, -11.42, 15.81], [8.6, -8.16, 16.33], [-2.14, -10.67, 16.8], [-2.11, -9.21, 18.84], [8.53, -11.51, 19.15], [8.64, -8.06, 19.47], [8.56, -1.69, 7.59], [6.42, -3.9, 7.83], [6.42, -0.6, 8.24], [8.56, -4.64, 10.09], [8.57, -1.33, 10.74], [6.42, -3.83, 11.08], [6.42, -2.24, 13.0], [8.57, -4.75, 13.47], [8.57, -1.45, 13.95], [6.42, -5.67, 15.83], [6.44, -2.37, 16.36], [8.56, -4.87, 16.78], [8.55, -3.46, 18.84], [6.34, -5.8, 19.14], [6.45, -2.32, 19.5], [2.14, -7.49, 7.59], [-0.0, -9.7, 7.83], [-0.01, -6.4, 8.24], [2.14, -10.43, 10.09], [2.15, -7.13, 10.74], [-0.01, -9.63, 11.08], [0.0, -8.04, 13.0], [2.14, -10.54, 13.47], [2.14, -7.25, 13.95], [-0.01, -11.44, 15.81], [0.02, -8.18, 16.42], [2.12, -10.67, 16.78], [2.07, -9.27, 18.87], [-0.11, -11.65, 19.13], [-0.02, -8.01, 19.64], [6.42, -7.49, 7.59], [4.28, -9.7, 7.83], [4.28, -6.4, 8.24], [6.42, -10.43, 10.09], [6.43, -7.13, 10.74], [4.28, -9.63, 11.08], [4.28, -8.04, 13.0], [6.42, -10.54, 13.47], [6.42, -7.25, 13.95], [4.28, -11.44, 15.84], [4.27, -8.2, 16.39], [6.42, -10.72, 16.86], [6.43, -8.96, 18.65], [4.21, -11.56, 19.17], [4.24, -8.21, 19.67], [11.15, -3.19, 30.74], [8.54, -4.48, 30.88], [8.54, -4.48, 27.94], [11.15, -3.19, 27.91], [11.15, -3.2, 25.03], [-0.52, -5.77, 25.04], [8.51, -4.38, 22.1], [11.17, -3.28, 22.01], [2.11, -4.48, 30.74], [-0.51, -5.77, 30.88], [-0.51, -5.77, 27.94], [2.11, -4.48, 27.91], [2.13, -4.48, 25.04], [3.31, -7.07, 25.08], [-0.48, -5.81, 22.28], [2.11, -4.57, 22.07], [5.92, -5.77, 30.74], [3.3, -7.05, 30.88], [3.3, -7.06, 27.94], [5.92, -5.77, 27.91], [5.94, -5.75, 25.02], [7.11, -8.35, 24.99], [3.38, -7.07, 22.33], [5.96, -5.77, 22.11], [8.3, -10.92, 30.74], [9.96, -0.61, 30.88], [9.96, -0.61, 27.94], [8.3, -10.92, 27.91], [8.32, -10.92, 25.02], [0.93, -1.92, 25.02], [10.06, -0.66, 22.28], [8.33, -10.98, 22.11], [3.54, -0.61, 30.74], [0.92, -1.9, 30.88], [0.92, -1.9, 27.94], [3.54, -0.61, 27.91], [3.53, -0.61, 25.0], [4.73, -3.19, 24.97], [0.96, -1.97, 22.2], [3.58, -0.56, 22.08], [7.34, -1.9, 30.74], [4.73, -3.19, 30.88], [4.73, -3.19, 27.94], [7.35, -1.9, 27.91], [7.32, -1.9, 25.01], [8.53, -4.47, 24.98], [4.67, -3.21, 22.06], [7.36, -1.8, 21.91], [9.72, -7.05, 30.74], [7.11, -8.34, 30.88], [7.11, -8.34, 27.94], [9.72, -7.06, 27.91], [9.7, -7.06, 25.0], [-1.94, -9.62, 24.98], [7.07, -8.42, 22.14], [9.67, -7.01, 21.88], [0.68, -8.34, 30.74], [-1.93, -9.63, 30.88], [-1.93, -9.63, 27.94], [0.68, -8.34, 27.91], [0.66, -8.35, 25.04], [1.88, -10.91, 25.02], [-1.96, -9.58, 22.06], [0.72, -8.31, 22.09], [4.49, -9.63, 30.74], [1.87, -10.92, 30.88], [1.87, -10.92, 27.94], [4.49, -9.63, 27.91], [4.5, -9.64, 25.04], [9.96, -0.63, 25.05], [1.86, -10.86, 22.2], [4.5, -9.7, 21.93]], "largest_force_eV_per_A": 0.031}, "notes_on_the_results": {"warnings": ["TbAs has few states at its Fermi level, which its faces, strain or doping can therefore move, and it's calculated without spin–orbit coupling."]}, "run_times": ["structure search with the learned potential PET-MAD and D3 (162 atoms): 142 s on 16 vCPUs (AMD EPYC).", "r²SCAN+rVV10 relaxation of a slab in our DFT code, 3 runs (72 to 162 atoms): 38 to 1,300 s each on 16 vCPUs (AMD EPYC, Intel Xeon).", "r²SCAN+rVV10 single point of a slab in our DFT code, 2 runs (90 to 162 atoms): 316 to 428 s each on 60 vCPUs (AMD EPYC, Intel Xeon).", "r²SCAN+rVV10 single point of a slab in our DFT code (72 atoms): 143 s on 16 vCPUs (Intel Xeon)."]}